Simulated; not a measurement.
{"formula": "Ba2SnN2", "space_group": "Cmce", "property": "band gap", "method": {"name": "HSE06, without phonons or spin–orbit coupling, but for the values that name the coupling", "program": "dft", "known_error": "In our tests HSE06 closed several narrow gaps, of up to 0.3 eV, and an optical one of 0.75 eV. A zero can also be false where the real crystal has a lower symmetry."}, "notes": ["The calculation keeps the crystal's symmetry, so it could miss a gap that needs orbitals or charges to order, or atoms to pair."], "caution": "The crystal's structure or ground state is in some doubt; see the notes after the results.", "values": {"band_gap_eV": 0.0, "band_gap_with_spin_orbit_eV": 0.0}, "structure": {"cell": {"a": 5.766, "b": 12.38, "c": 13.362}, "sites": [["Ba", "8f", 0, 0.042, 0.1433], ["Ba", "8f", 0, 0.1452, 0.5492], ["Sn", "8f", 0, 0.245, 0.3155], ["N", "8f", 0, 0.0813, 0.3558], ["N", "8f", 0, 0.1603, 0.9435]], "relaxed_in": "r²SCAN", "starting_structure": "a calculated one from the Alexandria database"}, "ground_state": {"method": "r²SCAN", "program": "dft", "energy_above_hull_meV_per_atom": 137, "band_gap_eV": 0.0, "band_gap_with_spin_orbit_eV": 0.0, "magnetic_order": "none"}, "notes_on_the_results": {"notes": ["The valence and conduction bands overlap, by at least 0.03 eV.", "When HSE06 is made self-consistent with spin–orbit coupling, any gap is still under 0.05 eV.", "The remaining notes are on the crystal's structure and ground state.", "The ground state's bands, in r²SCAN, touch or overlap only slightly, and that functional can close a real gap."]}, "run_times": {"this_property": ["HSE06 single point with band energies (20 atoms, 30 k-points, bands at 7 k-points): 29 s on 32 vCPUs (AMD EPYC).", "HSE06+SOC single point with band energies (20 atoms, 30 k-points, bands at 3 k-points): 5.7 min on 16 vCPUs (AMD EPYC).", "Together these used 1.8 vCPU-hours."]}}